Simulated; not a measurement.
{"formula": "Rb3OF", "space_group": "C2/c", "property": "band gap", "method": {"name": "HSE06, without phonons or spin–orbit coupling, but for the values that name the coupling", "program": "dft", "known_error": "In our tests on 150 semiconductors to which it gave 1 to 4 eV, HSE06 missed the measured gap by 0.3 eV on average, and was up to about 1 eV too narrow in ionic ones."}, "values": {"band_gap_eV": 1.54, "gap_type": "direct", "valence_top_at": "Γ", "conduction_bottom_at": "Γ", "least_direct_gap_eV": 1.54, "band_gap_with_spin_orbit_eV": 1.54}, "structure": {"cell": {"a": 13.136, "b": 12.153, "c": 7.19, "beta": 97.46}, "sites": [["Rb", "8f", 0.1232, 0.0666, 0.1286], ["Rb", "8f", 0.1258, 0.2331, 0.5761], ["Rb", "8f", 0.1415, 0.4227, 0.1947], ["O", "8f", 0.2428, 0.4202, 0.5358], ["F", "4e", 0, 0.2522, 0.25], ["F", "4e", 0, 0.9049, 0.25]], "relaxed_in": "r²SCAN+rVV10", "starting_structure": "a calculated one from the Alexandria database"}, "ground_state": {"method": "r²SCAN+rVV10", "program": "dft", "energy_above_hull_meV_per_atom": 74, "band_gap_eV": 0.64, "magnetic_order": "none"}, "notes_on_the_results": {"notes": ["Spin–orbit coupling doesn't change the gap in r²SCAN on this structure, and so is taken not to change HSE06's."]}, "run_times": {"this_property": ["HSE06 single point with band energies (20 atoms, 36 k-points, bands at 5 k-points): 39 s on 32 vCPUs (Intel Xeon).", "r²SCAN single point (20 atoms, 24 k-points): 24 s on 4 vCPUs (Intel Xeon).", "r²SCAN single point (20 atoms, 75 k-points): 11 s on 16 vCPUs (Intel Xeon).", "r²SCAN single point with band energies, 2 runs (20 atoms, 48 k-points): 17 s (bands at 21 k-points) and 33 s (bands at 87 k-points) on 16 vCPUs (Intel Xeon).", "r²SCAN+SOC single point with band energies (20 atoms, 30 k-points, with a search for the band edges over many further k-points): 63 s on 16 vCPUs (Intel Xeon).", "Together these used 55 vCPU-minutes.", "Of these, the runs added for a study of the band edges with spin–orbit coupling (methods run: r²SCAN, r²SCAN+SOC) used 35 vCPU-minutes.", "A calculation may also rest on runs that weren't added for it."]}}